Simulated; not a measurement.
{"formula": "MgMoNi6", "space_group": "P4/mmm", "property": "relaxed structure and formation energy", "method": {"name": "r²SCAN", "program": "dft", "known_error": "On alloys and other crystals with few anions or none in our tests, it missed measured formation enthalpies by 0.05 eV per atom and volumes by 1.5% on average. Its competing phases and elements may have used any of our builds. Put on one zero, their energies agreed within 0.13 meV per atom in nine of ten, but about one magnetic run in fifty ended in another state."}, "notes": ["A learned potential took the relaxation's first steps, and DFT finished it. No distortion of lower symmetry was looked for, except any that an order of spins or orbitals brings, so the crystal may be unstable against one.", "The hull is built from a list of measured and predicted phases of these elements, in the same method. Most of those were relaxed by a learned potential and then loosely by DFT, which in a few left the potential's cell as it was.", "In our tests the cohesive energies of 22 transition metals missed by 0.4 eV per atom on average, and a compound carries its elements' errors in proportion.", "The states at the Fermi level are averaged over about 0.1 eV.", "A label such as Ni1 counts that element's sites, in the structure's order.", "The formation energy is relative to hcp Mg, bcc Mo and ferromagnetic fcc Ni.", "Our list of phases has no other structure of this formula, so none was compared."], "values": {"formation_energy_eV_per_atom": -0.073, "energy_above_hull_meV_per_atom": 16, "cohesive_energy_eV_per_atom": 4.48, "band_gap_eV": 0.0, "states_at_fermi_level_per_eV_per_atom": 0.24, "unenhanced_sommerfeld_coefficient_mJ_per_K2_per_mol_of_atoms": 0.56, "density_g_per_cm3": 8.46, "volume_Å3_per_atom": 11.6, "magnetic_order": "none", "dimensions_of_bonding": 3, "is_polar": false, "nearest_neighbours_Å": {"Mo–Ni": 2.5, "Ni–Ni": 2.5, "Mg–Ni": 2.54}, "neighbours": {"Mg": "12 Ni (4 at 2.54 and 8 at 2.58 Å) [cuboctahedron]", "Mo": "12 Ni (8 at 2.50 and 4 at 2.54 Å) [cuboctahedron]", "Ni1": "4 Mg at 2.54 Å and 8 Ni at 2.58 Å [cuboctahedron]", "Ni2": "8 Ni at 2.50 Å and 4 Mo at 2.54 Å [cuboctahedron]", "Ni3": "2 Mo at 2.50 Å, 8 Ni (2 at 2.50, 4 at 2.54 and 2 at 2.58 Å) and 2 Mg at 2.58 Å [cuboctahedron]"}, "shortest_distances_of_other_pairs_Å": {"Mg–Mo": 3.58, "Mg–Mg": 3.6, "Mo–Mo": 3.6}, "lowest_mixture_of_other_formulas": [{"formula": "MoNi3", "space_group": "Pmmn", "share_of_atoms": 0.5, "formation_energy_eV_per_atom": -0.054, "structure_is_from": "the Materials Project"}, {"formula": "MgNi2", "space_group": "P6_3/mmc", "share_of_atoms": 0.375, "formation_energy_eV_per_atom": -0.167, "structure_is_from": "the Materials Project"}, {"formula": "Ni", "share_of_atoms": 0.125}], "energy_above_that_mixture_meV_per_atom": 16}, "structure": {"cell": {"a": 3.597, "c": 7.168}, "sites": [["Mg", "1a", 0, 0, 0], ["Mo", "1b", 0, 0, 0.5], ["Ni", "1c", 0.5, 0.5, 0], ["Ni", "1d", 0.5, 0.5, 0.5], ["Ni", "4i", 0, 0.5, 0.2584]], "relaxed_in": "r²SCAN", "before_relaxation": {"source": "a guess, made by putting other elements into a structure that a learned potential had relaxed, and scaling its cell", "space_group": "P4/mmm", "cell": {"a": 3.596, "c": 7.216}, "sites": [["Mg", "1a", 0, 0, 0], ["Mo", "1b", 0, 0, 0.5], ["Ni", "1c", 0.5, 0.5, 0], ["Ni", "1d", 0.5, 0.5, 0.5], ["Ni", "4i", 0, 0.5, 0.264]]}}, "notes_on_the_results": {"notes": ["No lower state came from starting with parallel or opposed spins.", "Its electrons could fill whole bands, but these overlap the next by at least 1.05 eV."]}, "run_times": {"relaxation_and_ground_state": ["The learned potential PET-OMat, first guess at the structure, which DFT may not use (8 atoms): 6 s on 4 vCPUs (AMD EPYC).", "r²SCAN single point, 12 runs: from 5 s (8 atoms, 392 k-points, light settings) to 20 s (16 atoms, 196 k-points, spin-polarised, light settings) on 4 vCPUs, summing to 2.2 min.", "r²SCAN single point (16 atoms, 250 k-points, spin-polarised, light settings): 13 s on 16 vCPUs (AMD EPYC).", "r²SCAN relaxation (8 atoms, 384 k-points, 5 steps): 12 s on 4 vCPUs (AMD EPYC).", "r²SCAN relaxation (8 atoms, 968 k-points, 4 steps): 7 s on 16 vCPUs (AMD EPYC).", "r²SCAN single point with band energies (8 atoms, 486 k-points, bands at 234 k-points): 22 s on 4 vCPUs (Intel Xeon).", "Together these used 17 vCPU-minutes."]}}